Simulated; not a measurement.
{"material": "amorphous Ge₇Te₅₄S₃₉", "nominal_atomic_percent": {"Ge": 7.0, "S": 39.0, "Te": 54.0}, "how_its_cells_were_made": "A learned potential (a NEP) cooled 6 melts of about 100 atoms (starting temperature 1200 K) at 0.7 K/ps, under 0.3 GPa, and another, PET-MAD, annealed them. VASP, in r²SCAN+rVV10 without spin, then relaxed each glass's atoms and volume at 0 K. The melts were cooled under a load, which was chosen to bring six trial glasses near their measured densities. So fast a quench leaves more disorder than a real glass has, and the composition may really crystallise or unmix.", "cell": "Number 2 of 6. One cell's values scatter about the glass's.", "atoms_in_the_cell": {"Ge": 7, "S": 39, "Te": 54}, "structure": {"method": "A learned potential's quench, last relaxed in r²SCAN+rVV10 by our DFT code.", "cubic_cell_side_angstrom": 14.721, "positions_angstrom": {"Ge": [[0.75, 1.42, 2.62], [12.23, 4.6, 6.17], [13.91, 5.09, 9.03], [12.23, 5.13, 11.5], [10.41, 2.98, 13.62], [9.87, 3.09, 5.41], [8.98, 1.19, 0.72]], "S": [[13.81, 3.56, 7.39], [8.54, 3.31, 0.07], [7.26, 14.66, 1.06], [11.09, 7.06, 2.93], [10.68, 12.4, 4.59], [12.31, 12.43, 1.3], [13.48, 0.65, 3.25], [12.37, 6.35, 13.36], [10.23, 4.54, 7.1], [8.25, 12.6, 6.66], [12.02, 6.21, 9.54], [5.1, 14.4, 10.84], [8.12, 1.48, 11.03], [2.41, 13.5, 7.28], [0.85, 13.3, 0.09], [1.34, 7.25, 13.44], [12.24, 3.46, 0.09], [0.36, 2.07, 0.57], [0.12, 6.16, 5.12], [9.2, 11.7, 1.14], [11.79, 3.47, 4.32], [5.28, 2.89, 6.75], [9.59, 1.06, 6.28], [8.06, 3.54, 4.16], [7.22, 11.64, 10.82], [8.5, 7.19, 5.09], [10.31, 0.72, 13.64], [11.47, 14.33, 10.53], [0.82, 6.52, 8.58], [2.23, 14.52, 2.92], [12.98, 6.68, 5.8], [10.45, 3.78, 11.56], [1.2, 3.03, 4.13], [5.66, 10.86, 11.88], [1.97, 1.65, 11.86], [3.65, 4.83, 10.13], [14.13, 4.02, 10.98], [10.45, 1.04, 2.39], [2.56, 0.56, 8.22]], "Te": [[0.9, 10.72, 11.77], [7.46, 4.99, 9.01], [11.17, 10.31, 0.69], [9.55, 7.42, 1.02], [8.44, 9.34, 6.03], [6.73, 2.3, 8.81], [10.82, 9.99, 4.21], [4.23, 0.65, 1.85], [8.83, 8.47, 8.97], [7.22, 7.78, 2.66], [0.02, 11.57, 8.83], [4.39, 7.6, 4.58], [3.42, 4.07, 14.3], [5.68, 8.23, 11.35], [8.84, 7.64, 11.99], [10.69, 10.44, 9.24], [13.67, 10.67, 4.81], [5.33, 14.08, 4.77], [5.6, 8.36, 7.05], [14.34, 12.99, 12.82], [2.62, 5.03, 7.94], [8.37, 13.07, 4.22], [3.77, 13.66, 14.31], [11.0, 10.15, 12.41], [11.84, 0.25, 6.68], [2.58, 11.46, 3.99], [13.37, 8.51, 12.61], [9.13, 14.36, 9.94], [12.43, 1.36, 9.09], [14.67, 5.54, 2.7], [0.83, 4.93, 14.15], [6.08, 0.03, 13.13], [5.39, 11.57, 3.65], [13.17, 9.43, 8.35], [4.12, 2.47, 10.55], [3.11, 8.53, 10.22], [1.94, 8.85, 4.71], [14.48, 11.72, 2.13], [12.59, 1.12, 1.0], [0.1, 12.99, 6.24], [4.2, 5.15, 2.0], [5.79, 7.62, 0.17], [6.65, 4.64, 5.79], [3.6, 3.28, 4.01], [6.94, 5.53, 11.69], [4.0, 10.24, 8.22], [8.51, 12.72, 12.59], [3.37, 12.64, 11.13], [6.09, 13.43, 7.4], [13.27, 7.82, 2.09], [7.4, 10.91, 14.45], [3.99, 9.73, 0.26], [1.31, 14.62, 10.43], [1.82, 8.22, 0.93]]}}, "density": {"method": "The volume that VASP's r²SCAN+rVV10 gave after the learned potential's quench.", "known_error": "It was about 4% under the measured density in 32 chalcogenide glasses and films.", "g_per_cm3": 4.5}, "thermal_conductivity": {"method": "Calculated by the harmonic theory of Allen and Feldman, in r²SCAN+rVV10 without spin, by our plane-wave PAW DFT code. That relaxed the cell's atoms again at its volume, to 0.003 eV/Å, and found its force constants by perturbation theory, at 300 eV and Γ. They were interpolated to 4×4×4 wavevectors. The long-ranged forces of the Born charges are left out in this cell, where the filled and empty levels at that k-point, which may be a defect's, lie within 0.5 eV, and the levels there are smeared by 0.05 eV. A mode's diffusivity sums its couplings to the others by the heat flux, and we gave that sum's delta function a Gaussian's standard deviation of 0.37 meV, which is four spacings of the lower half of the modes. The modes have Bose–Einstein statistics, and the structure is frozen at every temperature. Anharmonicity, the long free paths of sound waves, any electrons' heat and a film's interfaces are left out.", "known_error": "It usually reads low, and it failed its check on changes. For about 35 chalcogenide glasses and films at room temperature, it gave a median of about 0.75 of the measured value, and 0.6 to 1.15 for eight in ten. Most bulk selenides read about 0.7, as did Ge₂Sb₂Te₅, the best-measured film, while one laboratory's films and two Te-rich glasses mostly read high. It followed the changes among bulk Ge–Ga–Se glasses, but among like tellurides it did worse than assuming none. Other temperatures are unchecked, and many such glasses soften or crystallise below 600 K.", "cautions": ["Some of these results are doubtful; see the notes after them."], "at_300_k_w_per_m_k": 0.151, "along_x_y_and_z_at_300_k_w_per_m_k": [0.183, 0.125, 0.145], "by_temperature_w_per_m_k": {"100 K": 0.139, "150 K": 0.146, "200 K": 0.149, "250 K": 0.15, "300 K": 0.151, "400 K": 0.152, "500 K": 0.152, "600 K": 0.152}, "notes_on_the_results": {"cautions": ["In this cell, some interpolated modes away from Γ are imaginary, and are left out."]}}, "run_times": ["r²SCAN+rVV10 relaxation, perturbation theory and Allen–Feldman sums in our DFT code (100 atoms): 630 s on 16 vCPUs (AMD EPYC)."]}